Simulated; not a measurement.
{"formula": "WMo2S6", "space_group": "P-6m2", "property": "electronic permittivity and Born charges", "method": {"name": "HSE06 perturbation theory, with the ions held, on the structure from r²SCAN+rVV10", "program": "dft", "known_error": "In our tests of HSE06 on 19 crystals without moments, the electronic permittivity was typically 2% from the measured one, and at worst 35% too low."}, "notes": ["The indices and the reflectance, at normal incidence, hold well below the gap and above the vibrations, and the polarisability is by Clausius and Mossotti's relation. A single permittivity is a mean over directions, and the single index and the reflectance follow from the mean electronic permittivity. The principal indices are listed lowest first, and the birefringence is their spread.", "Tensors have x along a and y in the plane of a and b, and a Born tensor is that of the atom at its site's listed position, with a row for each direction of the field. An element's sites are numbered in the structure's order.", "The structure's stability wasn't tested in HSE06.", "The values leave out spin–orbit coupling."], "caution": "Some of these results are doubtful; see the notes after them.", "values": {"electronic_permittivity": 10.5, "refractive_index": 3.24, "principal_refractive_indices": [2.172, 3.654, 3.654], "birefringence": 1.482, "reflectance_below_the_gap": 0.279, "electronic_polarisability_Å3_per_formula_unit": 30.4, "electronic_permittivity_tensor": [[13.4, 0, 0], [0, 13.4, 0], [0, 0, 4.72]], "born_charges_e": [{"site": "W", "mean": -0.44, "tensor": [[-0.52, 0, 0], [0, -0.52, 0], [0, 0, -0.29]]}, {"site": "Mo", "mean": -0.78, "tensor": [[-1.0, 0, 0], [0, -1.0, 0], [0, 0, -0.36]]}, {"site": "S1", "mean": 0.4, "tensor": [[0.5, 0, 0], [0, 0.5, 0], [0, 0, 0.2]]}, {"site": "S2", "mean": 0.39, "tensor": [[0.5, 0, 0], [0, 0.5, 0], [0, 0, 0.17]]}, {"site": "S3", "mean": 0.22, "tensor": [[0.26, 0, 0], [0, 0.26, 0], [0, 0, 0.13]]}]}, "structure": {"cell": {"a": 3.171, "c": 19.269}, "sites": [["W", "1a", 0, 0, 0], ["Mo", "2h", "1/3", "2/3", 0.3234], ["S", "2g", 0, 0, 0.2427], ["S", "2g", 0, 0, 0.4042], ["S", "2h", "1/3", "2/3", 0.0811]], "relaxed_in": "r²SCAN+rVV10", "starting_structure": "a calculated one from the Alexandria database"}, "ground_state": {"method": "r²SCAN+rVV10", "program": "dft", "energy_above_hull_meV_per_atom": 8, "magnetic_order": "none"}, "notes_on_the_results": {"notes": ["Those differ slightly, which adds to the error of any difference between the runs, and can by itself fail a check.", "The field's k-mesh was a little too coarse. So HSE06's response is corrected by two thirds of the change that r²SCAN shows from that mesh to a converged one, since HSE06's electronic permittivity changed by about that share in our tests. Uncorrected, the mean electronic permittivity is 10.33.", "Where the gap without exact exchange is narrow or closed, as it is here, HSE06's electronic permittivity can be far off.", "The remaining notes are on the crystal's structure and ground state.", "In a separate calculation of its elastic constants at 0 K, a strain lowered the structure's energy, so it came out mechanically unstable. These values are for it undistorted.", "At its size, the gap in r²SCAN+rVV10 is typically 20 to 40% too narrow, by our tests, and can be under half the real one."]}, "run_times": {"this_property": ["HSE06 single point (9 atoms, 36 k-points): 7 s on 16 vCPUs (AMD EPYC).", "HSE06 DFPT permittivity and Born charges with their ground state (9 atoms, 36 k-points): 2.4 min on 16 vCPUs (AMD EPYC).", "r²SCAN DFPT permittivity and Born charges with their ground state (9 atoms, 36 k-points): 70 s on 4 vCPUs (Intel Xeon).", "r²SCAN DFPT permittivity and Born charges with their ground state (9 atoms, 162 k-points, further k-points of its own for the field's response): 18 s on 16 vCPUs (AMD EPYC).", "Together these used 49 vCPU-minutes."]}}